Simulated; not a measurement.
{"formula": "SrPd2Ge", "space_group": "P6_3/mmc", "property": "optical response and colour of a metal", "method": {"name": "r²SCAN", "program": "dft", "known_error": "In our tests on 21 metals, its reflectance near 633 nm missed the measured one by 4 percentage points in the median, but by 19 to 28 in copper, TiN and AuAl₂, and in an earlier test by 38 in VN."}, "notes": ["The spectrum is that of independent particles, without local fields or spin–orbit coupling. The free electrons' damping isn't calculated, but taken as 0.1 eV. The transitions between bands are smeared by 0.1 eV, and their lifetimes, which would smooth peaks and dips, are left out.", "A reflectance is a flat surface's at normal incidence, and the colour is that of its mirror reflection in daylight. They and ε are means over polarisations. The film is free-standing and has that mean ε, and the sunlight is AM1.5G. The sphere is far smaller than the wavelength, and a value for a range is a mean over photon energy.", "The lowest plasmon is taken as the first energy at which ε₁ rises through zero with an ε₂ under 2, or under 5 if that zero is sharp. The strongest peak of energy loss can lie far higher. Over 8 eV ε₁ often grazes zero, so the plasmon can be many eV wide, and another zero could have counted. Its energy hasn't been tested against measurement."], "values": {"unscreened_plasma_energy_of_free_electrons_eV": 6.11, "least_unscreened_plasma_energy_over_polarisations_eV": 2.35, "polarisation_of_plasmon_and_onset": "across c", "lowest_plasmon_eV": 10.88, "interband_onset_eV": null, "reflectance_percent": {"450 nm": 42, "550 nm": 47, "633 nm": 60, "650 nm": 66}, "permittivity_at_633_nm": {"ε1": -4.2, "ε2": 6.9}, "interband_ε2": {"0.5 eV": 6.6, "0.75 eV": 4.9, "1 eV": 3.8, "1.25 eV": 4.2, "1.5 eV": 9.2, "2 eV": 6.5, "3 eV": 4.4, "5 eV": 5.6}, "plasmonic_quality_−ε1/ε2_at_633_nm": 0.61, "colour_CIELAB": {"L*": 76, "a*": 3, "b*": 7, "C*": 8}, "sunlight_absorbed_by_an_opaque_piece_percent": 37, "daylight_through_a_10_nm_film_percent": 49, "width_of_hyperbolic_range_eV": 0.76, "absorption_of_a_small_sphere_in_water_um2_per_um3": {"400 to 700 nm": 37, "700 to 1350 nm": 2.9}, "mean_interband_ε2_from_800_to_2500_nm": 5.3}, "structure": {"cell": {"a": 4.369, "c": 10.539}, "sites": [["Sr", "2c", "1/3", "2/3", 0.25], ["Pd", "4f", "1/3", "2/3", 0.5486], ["Ge", "2a", 0, 0, 0]], "relaxed_in": "r²SCAN", "starting_structure": "a calculated one from the Alexandria database"}, "ground_state": {"method": "r²SCAN", "program": "dft", "energy_above_hull_meV_per_atom": 42, "magnetic_order": "none"}, "notes_on_the_results": {"notes": ["The free electrons' plasma energy is 6.11 eV (7.3 across c and 2.3 along c). The plasmon is given for light polarised across c, where the crystal conducts best. That polarisation's ε₁ first rises through zero at 3.41 eV, but with an ε₂ of 4.3 that is too damped to count as a plasmon. With such a loss a zero counts only if its width is under a fifth of its energy, and this one's width is 1.86 eV. The lowest zero that is sharp, or has little loss, is the plasmon at 10.88 eV.", "Up to 8 eV, the mean ε₂ of the transitions between bands has local peaks of 9.8 at 1.6 eV and 6.1 at 4.1 eV. For light polarised across c, the ε₂ of the transitions between bands is already over 1 at 0.3 eV, the lowest energy that is looked at, so no onset is given. A clear window, in which it stays under 1 just above the plasmon, is looked for only where the plasmon lies under 5 eV.", "At 633 nm, by axis, ε is −6.1 + 4.3i across c and −0.50 + 12i along c. Depending on the polarisation, it reflects 67% across c and 46% along c, a contrast of 21 points.", "Between 0.5 and 5 eV, a small sphere of it in water absorbs with its most prominent peak at 2.93 eV, where its cross-section for each volume is 52 μm² per μm³ and ε is −2.2 + 4.4i for the polarisation that absorbs most. By 5 eV that cross-section has risen further, to 64. The sphere's plasmon needs ε₁ near −3.5 and a small ε₂.", "From 0.70 eV to 1.46 eV the crystal is hyperbolic: ε₁ is negative for one polarisation and positive for another, and in both larger in size than ε₂. The loss matters least at 1.12 eV, where ε is −39 + 7.8i across c and 14 + 3.3i along c. Its lower end is set by the positive ε₁, and just beyond it ε is 3.5 + 3.5i along c. Its upper end is set by the positive ε₁, and just beyond it ε is 19 + 19i along c.", "The remaining notes are on the crystal's structure and ground state.", "Another structure of this formula, one from Alexandria in space group Pnma, lies 36 meV per atom below the crystal."]}, "run_times": {"this_property": ["r²SCAN single point with independent-particle optics (8 atoms, 400 k-points, 142 bands, k·p interpolation between the k-points): 2.7 min on 4 vCPUs (Intel Xeon)."]}}